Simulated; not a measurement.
{"formula": "ZrNb2Ga4", "space_group": "I4/mmm", "property": "plasma frequency and Fermi velocity", "method": {"name": "r²SCAN", "program": "The DFT code and BoltzTraP2 26.3.1", "known_error": "In our tests on 28 metals, its plasma frequencies missed the measured ones by 13% in the median and were mostly too high, most of all in the magnets Fe and FeSn, at 1.7 and 2.6 times the measured."}, "notes": ["BoltzTraP2 interpolated the bands from 2728 irreducible k-points. The sums over the Fermi surface are at 300 K, without spin–orbit coupling. The plasma frequency is Drude's, unscreened. All electrons are taken to have one mean free path λ, which isn't calculated. Correlations that make electrons heavier are left out."], "structure": {"cell": {"a": 6.579, "c": 5.52}, "sites": [["Zr", "2a", 0, 0, 0], ["Nb", "4d", 0, 0.5, 0.25], ["Ga", "8h", 0.3041, 0.3041, 0]], "relaxed_in": "r²SCAN", "starting_structure": "a calculated one from the Alexandria database"}, "values": {"plasma_frequency_eV": 2.44, "rms_fermi_velocity_1e5_m_per_s": 4.37, "resistivity_times_mean_free_path_1e-16_ohm_m2": 39.1, "lowest_plasma_frequency_eV": 2.42, "highest_plasma_frequency_eV": 2.45, "resistivity_times_mean_free_path_along_best_axis_1e-16_ohm_m2": 39.0, "resistivity_times_mean_free_path_along_worst_axis_1e-16_ohm_m2": 39.1}, "ground_state": {"method": "r²SCAN", "program": "dft", "energy_above_hull_meV_per_atom": 10, "magnetic_order": "none"}, "notes_on_the_results": {"notes": ["The plasma frequency is 2.45 eV in the ab plane and 2.42 along c, with a root mean square of 2.44. On their own k-mesh, these sums have 0.20 states per eV and atom at the Fermi level.", "The resistivity times λ is 39.1 × 10⁻¹⁶ Ω m² in the ab plane and 39.0 along c, with a harmonic mean of 39.1."]}, "run_times": {"this_property": ["r²SCAN single point with band energies, 2 runs (7 atoms, 360 k-points): 11 s (bands at 75 k-points) and 13 s (bands at 163 k-points) on 4 vCPUs (AMD EPYC).", "r²SCAN single point with band energies, 7 runs (7 atoms, 360 k-points): from 9 s (bands at 320 k-points) to 27 s (bands at 2,728 k-points) on 16 vCPUs (AMD EPYC), summing to 92 s.", "BoltzTraP2, band interpolation and Boltzmann transport, 5 runs (7 atoms, 5 bands): from 4 s (75 irreducible k-points) to 72 s (2,728 irreducible k-points) on 4 vCPUs (AMD EPYC), summing to 1.7 min.", "Together these used 33 vCPU-minutes."]}}